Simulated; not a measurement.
{"material": "amorphous Si₇₇Y₁₈Ca₅ oxynitride with 43% N", "nominal_atomic_percent": {"Ca": 1.98, "N": 26.01, "O": 34.48, "Si": 30.42, "Y": 7.11}, "how_its_cells_were_made": "The learned potential PET-MAD-S 1.6 cooled 6 melts of about 99 atoms (starting temperature 3600 to 4300 K) at 79 to 95 K/ps, with its pressure corrected to DFT's, to 45% of their starting temperature, and then to 300 K in a few ps. VASP, in r²SCAN+rVV10 without spin, then relaxed each glass's atoms and volume at 0 K. Springs kept the hot anions from pairing. So fast a quench leaves more disorder than a real glass has, and the composition may really crystallise or unmix.", "cells": 6, "density": {"method": "The volume that VASP's r²SCAN+rVV10 gave after the learned potential's quench.", "known_error": "It was 4% from the measured density (root mean square) in 45 oxide glasses and dense films.", "g_per_cm3": 3.19}, "thermal_conductivity": {"method": "Calculated by the harmonic theory of Allen and Feldman, in r²SCAN+rVV10 without spin, by our plane-wave PAW DFT code. That relaxed each cell's atoms again at its volume, to 0.003 eV/Å, and found its force constants by perturbation theory, at 500 eV and Γ. They were interpolated to 4×4×4 wavevectors, with the long-ranged forces of the Born charges. A mode's diffusivity sums its couplings to the others by the heat flux, and we gave that sum's delta function a Gaussian's standard deviation of 1.4 to 1.6 meV, which is four spacings of the lower half of the modes. The modes have Bose–Einstein statistics, and the structure is frozen at every temperature. Anharmonicity, the long free paths of sound waves, any electrons' heat and a film's interfaces are left out.", "known_error": "It usually reads low, and it failed its check on films. For about 55 bulk oxide glasses at room temperature, it gave a median 0.8 of the measured value, and 0.65 to 1.1 for eight in ten. About a quarter of those were measured as diffusivities, which we multiplied by our own heat capacities. For 19 oxide and nitride films the median was 0.8 too, but that range was 0.5 to 1.6, and it predicted the changes between one laboratory's films no better than assuming none. In–Zn and In–Ga–Zn oxides read 0.45 to 0.75, and no oxide of Hf or Zr could be checked. Other temperatures are nearly unchecked, and the cold values can be much lower still, as Si₃N₄'s was at 100 K.", "numerical_tests": "In tests on three to fourteen oxide cells each, other k-points, a higher cutoff or HSE06 moved the value at 300 K by under 2%. Twice the atoms moved Al₂O₃'s by 2%, and SiO₂'s by −1 ± 8%. VASP's force constants, with our own sum, agreed within 3% in two cells.", "at_300_k_w_per_m_k": 0.875, "its_standard_error_over_the_cells": 0.02, "by_cell_at_300_k_w_per_m_k": {"1": 0.944, "2": 0.841, "3": 0.892, "4": 0.88, "5": 0.853, "6": 0.839}, "thermal_diffusivity_at_300_k_mm2_per_s": 0.443, "by_temperature_w_per_m_k": {"100 K": 0.397, "150 K": 0.576, "200 K": 0.706, "250 K": 0.802, "300 K": 0.875, "400 K": 0.974, "500 K": 1.04, "600 K": 1.08}}, "minimum_thermal_conductivity": {"method": "Cahill and Pohl's formula, for comparison, with the speeds of sound from Voigt's averages of VASP's r²SCAN+rVV10 elastic constants. For those a learned potential proposed how the ions follow a strain.", "known_error": "For about 75 oxides and nitrides, the value at 300 K was a median 1.0 times the measured one, and 0.7 to 1.6 for eight in ten. Such cells' Young's moduli average about a fifth under the measured ones, so the speeds are probably a tenth low.", "longitudinal_and_transverse_speeds_km_per_s": [6.85, 3.82], "at_300_k_w_per_m_k": 1.2, "at_high_temperature_w_per_m_k": 1.5}, "thermodynamics": {"method": "Our harmonic sums over the same r²SCAN+rVV10 modes of our DFT code, at constant volume.", "known_error": "They weren't checked against measurements. They leave out anharmonicity, expansion, the glass transition and the configurational entropy.", "heat_capacity_j_per_g_k": {"100 K": 0.209, "150 K": 0.338, "200 K": 0.449, "250 K": 0.541, "300 K": 0.618, "400 K": 0.732, "500 K": 0.806, "600 K": 0.856}, "vibrational_entropy_at_300_k_j_per_k_and_mole_of_atoms": 14.0, "zero_point_energy_mev_per_atom": 98.1}, "vibrations": {"method": "Our sums over the same harmonic r²SCAN+rVV10 modes and Allen–Feldman diffusivities of our DFT code, with the cells pooled. A participation ratio is 1 where all atoms share a mode's energy equally.", "known_error": "They weren't checked against measurements. In four cells of various glasses, VASP's wavenumbers agreed within about 5 cm⁻¹ (root mean square). So small a cell describes the lowest band poorly, and overstates a localised mode's participation ratio.", "columns": ["per cent of the modes", "their mean diffusivity in mm²/s", "per cent of the conductivity at 300 K", "their mean participation ratio at Γ", "per cent of the infrared intensity at Γ, by the Born charges of every cell"], "by_wavenumber_per_cm": {"0 to 100": [4.4, 0.879, 14.1, 0.18, 0.4], "100 to 200": [12.5, 0.592, 26.1, 0.31, 2.1], "200 to 300": [12.9, 0.483, 20.4, 0.43, 3.0], "300 to 400": [13.0, 0.416, 15.8, 0.46, 4.9], "400 to 500": [11.8, 0.366, 11.0, 0.44, 8.4], "500 to 600": [7.6, 0.284, 4.6, 0.36, 5.9], "600 to 700": [6.3, 0.224, 2.4, 0.3, 5.0], "700 to 800": [7.2, 0.197, 1.9, 0.24, 11.0], "800 to 900": [6.6, 0.181, 1.3, 0.19, 18.3], "900 to 1000": [7.3, 0.199, 1.2, 0.19, 20.6], "1000 to 1100": [6.0, 0.235, 0.9, 0.16, 12.7], "1100 to 1200": [3.4, 0.187, 0.3, 0.09, 5.1], "1200 to 1300": [0.8, 0.071, 0.0, 0.03, 2.0], "1300 to 1400": [0.1, 0.04, 0.0, 0.02, 0.4]}}, "dielectric_response": {"method": "Perturbation theory in r²SCAN+rVV10 by our DFT code, on a shifted 2×2×2 mesh, with the ions' part from the harmonic modes at Γ. One soft mode can dominate that part in a cell, so these are medians over every cell.", "known_error": "These weren't themselves checked against measurements. In 356 oxide cells both constants were a median 2% above those of a method in VASP, whose static constant erred by about 25% against measured oxides. That one was 1.6 to 1.8 times too high for five of nine films with much La or Zr, and only 0.4 to 0.6 of the four highest measured constants, those of Nb₂O₅, SrTa₂O₆, LaLuO₃ and a bismuth borate.", "electronic_dielectric_constant": 3.31, "static_dielectric_constant": 8.79, "mean_born_charges_e": {"Ca": 2.49, "N": -2.29, "O": -1.97, "Si": 3.18, "Y": 3.62}}, "run_times": ["r²SCAN+rVV10 relaxation, perturbation theory with a field and Allen–Feldman sums in our DFT code, 6 runs (96 to 104 atoms): 348 to 616 s each on 16 vCPUs (AMD EPYC)."]}